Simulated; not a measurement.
{"formula": "LaY3", "space_group": "Cmcm", "property": "plasma frequency and Fermi velocity", "method": {"name": "r²SCAN", "program": "The DFT code and BoltzTraP2 26.3.1", "known_error": "In our tests on 28 metals, its plasma frequencies missed the measured ones by 13% in the median and were mostly too high, most of all in the magnets Fe and FeSn, at 1.7 and 2.6 times the measured."}, "notes": ["BoltzTraP2 interpolated the bands from 870 irreducible k-points. The sums over the Fermi surface are at 300 K, without spin–orbit coupling. The plasma frequency is Drude's, unscreened. All electrons are taken to have one mean free path λ, which isn't calculated. Correlations that make electrons heavier are left out.", "These are the figures of the magnetic order that is given, and can change much with that order."], "caution": "The crystal's structure or ground state is in some doubt; see the notes after the results.", "values": {"plasma_frequency_eV": 2.35, "rms_fermi_velocity_1e5_m_per_s": 2.71, "resistivity_times_mean_free_path_1e-16_ohm_m2": 25.8, "lowest_plasma_frequency_eV": 1.91, "highest_plasma_frequency_eV": 3.01, "resistivity_times_mean_free_path_along_best_axis_1e-16_ohm_m2": 16.6, "resistivity_times_mean_free_path_along_worst_axis_1e-16_ohm_m2": 36.3, "spin_polarisation_of_current_percent": -21}, "structure": {"cell": {"a": 7.385, "b": 12.817, "c": 5.911}, "sites": [["La", "4c", 0, 0.0836, 0.25], ["Y", "4c", 0, 0.584, 0.25], ["Y", "8g", 0.2513, 0.8314, 0.25]], "relaxed_in": "r²SCAN", "starting_structure": "a calculated one from the Alexandria database"}, "ground_state": {"method": "r²SCAN", "program": "dft", "energy_above_hull_meV_per_atom": 26, "magnetic_order": "ferromagnetic", "kind_of_order_is_decided_in_this_method": false}, "notes_on_the_results": {"notes": ["The plasma frequency is 3.01 eV along c, 1.96 along a and 1.91 along b, with a root mean square of 2.35.", "The resistivity times λ is 16.6 × 10⁻¹⁶ Ω m² along c, 35.1 along a and 36.3 along b, with a harmonic mean of 25.8.", "The mean plasma frequency is 1.47 eV for the majority spin and 1.83 eV for the minority spin, which add in squares. In these sums the two spins have 0.51 and 0.50 states per eV and atom, with root-mean-square velocities of 2.39 and 2.99 × 10⁵ m/s. With one relaxation time, the current's spin polarisation is 21%, in favour of the minority spin.", "The remaining notes are on the crystal's structure and ground state.", "The magnetic order is undecided, since the lowest states are too close to rank with confidence. DFT often gives a metal weak moments that the real one lacks, so this one's may not be real."]}, "run_times": {"this_property": ["r²SCAN single point with band energies, 7 runs (8 atoms, 360 k-points, spin-polarised): from 22 s (bands at 58 k-points) to 97 s (bands at 320 k-points) on 16 vCPUs, summing to 6.7 min.", "BoltzTraP2, band interpolation and Boltzmann transport, 4 runs (8 atoms, 21 bands): from 7 s (58 irreducible k-points) to 9 s (347 irreducible k-points) on 4 vCPUs, summing to 31 s.", "Together these used 1.8 vCPU-hours."]}}